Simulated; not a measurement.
{"formula": "Pb(OH)Cl", "space_group": "Pnma", "property": "spin–orbit splittings at the band edges", "method": {"name": "r²SCAN with spin–orbit coupling", "program": "dft", "known_error": "In our tests on 11 semiconductors with no atom heavier than tellurium, r²SCAN's split-off energies were typically 5% under the measured ones (in Carrier and Wei, arXiv:cond-mat/0403409), while its gaps are usually too narrow, and its spin splittings have had only one test against measurement (Sakano et al., arXiv:1205.3005)."}, "notes": ["The bands, and so the gap, were made self-consistent with spin–orbit coupling, with no atom moved.", "The crystal has an inversion, which with time reversal keeps every level twofold, so no band's spins are split.", "Coordinates of k are in the reciprocal axes of the conventional cell.", "The remaining notes are on the crystal's structure and ground state.", "The gap in r²SCAN is typically 20 to 30% too narrow, by our tests.", "With spin–orbit coupling a gap in r²SCAN is usually too narrow, so it needn't be nearer the real one than the gap without."], "structure": {"cell": {"a": 7.146, "b": 4.05, "c": 9.735}, "sites": [["Pb", "4c", 0.2056, 0.25, 0.0846], ["O", "4c", 0.3746, 0.25, 0.4594], ["H", "4c", 0.291, 0.25, 0.3814], ["Cl", "4c", 0.4371, 0.25, 0.8219]], "relaxed_in": "r²SCAN", "starting_structure": "a measured one from the Crystallography Open Database"}, "values": {"r²SCAN_gap_without_the_coupling_eV": 3.85, "r²SCAN_gap_with_the_coupling_eV": 3.52, "valence_top_at": "Γ", "conduction_bottom_at": "near k = (0.33, 0, 0)", "valence_spin_splitting_meV": 0, "valence_spin_splitting_coefficient_α_eV_Å": 0, "conduction_spin_splitting_meV": 0, "conduction_spin_splitting_coefficient_α_eV_Å": 0}, "ground_state": {"method": "r²SCAN", "program": "dft", "energy_above_hull_meV_per_atom": 0, "magnetic_order": "none"}, "notes_on_the_results": {"notes": ["Without the coupling, neither edge is a threefold level that lies clear of the other bands, so no split-off energy is given."]}, "run_times": {"this_property": ["r²SCAN+SOC single point with band energies (16 atoms, 36 k-points, with a search for the band edges over many further k-points): 8 s on 16 vCPUs (AMD EPYC)."]}}